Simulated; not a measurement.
{"film": "amorphous InGaZnO₄ of low density (5.53 g/cm³)", "defect": "one added H", "method": "Plane-wave PAW DFT in VASP 6.6.1, with the potentials In_d, Ga_d_GW, Zn, O and H, at 450 eV, in a periodic amorphous cell of about 72 metal atoms, made self-consistent at the one k-point (¼, ¼, ¼). Each run begins with a rough one in PBEsol, which in a charged cell gives a BRMIX warning, as it starts from neutral atoms. Every run is a single point at a structure that r²SCAN relaxed in our DFT code, in a cell that a learned potential had quenched. A defect's structure is a minimum from a search about one site. It needn't be the lowest there, nor its charge the stable one. The cell has one defect for about 100 O, and a uniform background cancels any charge. Its O are matched to the perfect film's by the least movement, which also names any vacant site, and a distance from the defect is from the nearest of that site and its H. r²SCAN and LAK are meta-GGAs, and HSE06 is a screened hybrid. A quadrupole coupling, as NMR sees it, is C_Q = eQV_zz/h, where V_zz is the largest principal value in size of the electric field gradient at the nucleus, with the atoms at rest and no spin. η is that tensor's asymmetry, from 0 to 1, and near 1 the sign of C_Q means little. Q is 2.85783 for ²H, −25.58 for ¹⁷O, 772 for ¹¹⁵In, 107 for ⁷¹Ga and 122 for ⁶⁷Zn, in mb (Pyykkö, Mol. Phys. 116, 1328, 2018), the last good to 8%. The cores are frozen, so their polarisation is left out. The atoms described are any H, any hydroxyl's O, the nearest metal to any H on metal and, where electrons are trapped, the nearby metal or pair of metals whose spheres gain most s electrons in r²SCAN. Beside an H, those must also match the metals that hold the electrons in our DFT code. If that leaves no O or no metal, the most changed one is added, which is that within 4 Å whose 1s level the defect moves most, up or down. In, Ga and Zn count as bonded to O within 2.65, 2.35 and 2.5 Å, and to H within 2.45, 2.2 and 2.25, and H to O within 1.3.", "film's_making": "The film is modelled by 8 cubic, periodic and stoichiometric cells of 168 atoms, with no surface and no hydrogen of their own. A learned potential cooled each from a melt, at 10 K/ps from 1,900 to 700 K, in a swollen box that it then released, which left it less dense, with wider voids. r²SCAN relaxed the cells to zero pressure, though a cube keeps a shear stress of about 1 GPa, and aged them: it put a vacancy (neutral, and +2) or a proton at each O, or a hydride beside each metal atom, relaxed, undid that and relaxed again, and kept any form that was over 0.04 eV lower with no O–O or metal–metal bond. A wider search can still find lower ones. A sputtered or ALD film isn't made so, and its structure may differ.", "known_errors": "Against PySCF's r²SCAN with all electrons in 11 small molecules, the gradients at In, Ga and Zn were on average 10 to 12% too small with the usual potentials, and 2 to 4% with semicore ones, which free the next s and p shells. With either they were about 4% too small at O, and 3% too large at H. In four cells of amorphous InGaZnO₄, semicore potentials raised In's by 10%, Ga's by 9% and Zn's by 4%. No value here is corrected for that. In five defects' cells with the usual potentials, a cutoff of 600 eV or four k-points moved an element's in r²SCAN by under 1% on average. No larger cell was tried, and no second code has repeated a film.", "lab_check": "Against seven measured couplings of Zn, Ga and O in crystalline oxides and hydroxides, r²SCAN's median miss was 20%, which misses our bar of 15%, LAK's 20% and HSE06's 18%. r²SCAN's were 20 to 26% too small at three Ga, 43% at the one Zn, and up to 17% too large at three O. With semicore potentials, which we tried afterwards, its median miss was 18%. We found none at In or H, or in a film.", "series": "Quadrupole couplings: added H atoms in amorphous InGaZnO₄ of low density (5.53 g/cm³)", "cell": {"name": "cell 3, site 84", "atoms_with_no_defect": "In24 Ga24 Zn24 O96", "side_Å": 13.13, "film's_density_g/cm³": 5.53}, "charge": "−1", "hydrogen_is": "a hydroxyl", "atoms_within_4_Å_of_the_defect_or_described_below,_by_their_numbers_in_this_cell,_xyz_in_Å": "H 168: 0.00 0.00 0.00; O 161: -0.04 0.49 0.83; O 160: 0.73 -2.12 0.05; O 145: 1.45 0.31 -1.74; Zn 56: 0.56 -1.42 -1.80; Zn 58: -0.51 -0.85 2.15; Ga 38: -0.43 2.43 0.46; O 107: -0.79 2.32 -1.49; In 1: 2.68 1.02 -0.29; Ga 37: 0.11 1.23 -2.67; O 143: -0.90 -0.34 -2.78; O 84: 1.48 2.66 0.51; O 144: -2.16 2.32 1.18; O 112: -3.29 -0.52 0.87; Zn 66: 2.62 -2.20 0.51; O 129: -1.43 -2.58 1.90; Ga 46: -0.37 -3.46 0.64; O 153: 0.04 2.15 3.03; Zn 63: -2.92 0.93 2.25; Ga 43: -2.97 -2.37 0.55; O 159: 3.77 -0.69 0.22; O 85: -1.82 -3.43 -0.54; O 115: -1.92 -0.21 3.44; In 13: 2.11 2.25 2.60; In 22: 4.38 0.89 3.42", "about_this_form": ["Its H is bonded as at charge +1, and metals nearby trap the two further electrons. Except in Ga-rich films with no In, such forms nearly always lie over their site's form at +1 in HSE06, even with the Fermi level at the conduction edge.", "The film doesn't go back once this defect is undone, so its changes include a lasting rearrangement."], "nuclei": [{"nucleus": "²H of atom 168", "is": "a hydroxyl's H", "neighbours_(and_how_many_O_each_metal_has)": "nearest O at 0.964 and 2.24 Å; its O has Zn at 1.94 Å (4 O), Ga at 2.02 Å (5 O)", "C_Q_MHz": {"r²SCAN": 0.307, "LAK": 0.308, "HSE06": 0.31}, "η": {"r²SCAN": 0.06, "LAK": 0.06, "HSE06": 0.06}}, {"nucleus": "¹⁷O of atom 161", "is": "a hydroxyl's O", "neighbours_(and_how_many_O_each_metal_has)": "Zn at 1.94 Å (4 O), Ga at 2.02 Å (5 O); H at 0.964 Å", "from_the_defect_Å": 0.96, "in_the_perfect_film": "In at 2.05 Å (6 O), In at 2.11 Å (5 O), In at 2.13 Å (5 O)", "moved_from_there_Å": 2.97, "in_the_perfect_film_in_r²SCAN": {"C_Q_MHz": 3.14, "η": 0.43}, "C_Q_MHz": {"r²SCAN": 6.58, "LAK": 6.45, "HSE06": 6.69}, "η": {"r²SCAN": 0.83, "LAK": 0.95, "HSE06": 0.82}}, {"nucleus": "¹¹⁵In of atom 13", "is": "a metal with a share of the trapped electrons", "neighbours": "O at 2.12, 2.21, 2.24 and 2.42 Å; nearest metal In at 2.77 Å", "from_the_defect_Å": 4.03, "in_the_perfect_film": "O at 2.05, 2.09, 2.19, 2.21, 2.26 and 2.32 Å; nearest metal Ga at 2.90 Å", "moved_from_there_Å": 0.24, "s_electrons_gained_in_r²SCAN": 0.17, "in_the_perfect_film_in_r²SCAN": {"C_Q_MHz": 225, "η": 0.73}, "C_Q_MHz": {"r²SCAN": -340, "LAK": -353, "HSE06": -363}, "η": {"r²SCAN": 0.15, "LAK": 0.14, "HSE06": 0.14}}, {"nucleus": "¹¹⁵In of atom 22", "is": "a metal with a share of the trapped electrons", "neighbours": "O at 2.09, 2.12, 2.14 and 2.23 Å; nearest metal In at 2.77 Å", "from_the_defect_Å": 5.63, "in_the_perfect_film": "O at 2.09, 2.11, 2.12, 2.13 and 2.15 Å; nearest metal In at 3.13 Å", "moved_from_there_Å": 0.41, "s_electrons_gained_in_r²SCAN": 0.07, "in_the_perfect_film_in_r²SCAN": {"C_Q_MHz": 347, "η": 0.18}, "C_Q_MHz": {"r²SCAN": 396, "LAK": 395, "HSE06": 416}, "η": {"r²SCAN": 0.29, "LAK": 0.33, "HSE06": 0.29}}], "other_atoms_within_4_Å": {"columns": "the atom (and its neighbours), its distance from the defect in Å, C_Q in MHz in the perfect film in r²SCAN, the same here in r²SCAN, LAK and HSE06, and η here in r²SCAN", "rows": ["O 160 (GaZn2, was GaZn3) 2.24 1.67 3.86 3.74 3.93 0.72", "O 145 (InGaZn) 2.28 4.85 4.78 4.40 4.94 0.56", "Zn 56 (4 O) 2.36 28.0 29.7 30.1 30.2 0.65", "Zn 58 (4 O) 2.37 23.2 -15.0 -15.1 -15.5 0.58", "Ga 38 (5 O, was 4 O) 2.51 -24.1 21.0 21.3 21.5 0.88", "O 107 (Ga3) 2.87 5.99 5.72 5.34 5.93 0.21", "In 1 (4 O, was 5 O) 2.89 152 289 285 307 0.42", "Ga 37 (4 O) 2.94 -16.9 -17.1 -17.1 -18.0 0.84", "O 143 (Ga2Zn) 2.94 4.00 4.24 3.78 4.50 0.54", "O 84 (In3Ga) 3.08 -3.73 -2.15 -2.05 -2.23 0.45", "O 144 (Ga2Zn) 3.38 6.09 5.51 5.10 5.72 0.53", "O 112 (Ga2Zn) 3.44 4.38 4.56 4.18 4.80 0.22", "Zn 66 (4 O) 3.46 -19.8 17.1 17.4 17.4 0.75", "O 129 (Ga2Zn2, was Ga2Zn3) 3.51 1.04 1.04 0.90 1.10 0.57", "Ga 46 (4 O) 3.54 -15.8 13.5 13.8 14.0 0.49", "O 153 (In3) 3.72 3.17 3.24 3.09 3.31 0.35", "Zn 63 (4 O) 3.80 -14.8 -17.7 -17.9 -18.2 0.98", "Ga 43 (5 O) 3.84 11.8 12.9 12.8 13.3 0.76", "O 159 (InGaZn) 3.84 5.53 5.33 4.91 5.55 0.59", "O 85 (InGa2) 3.92 4.27 4.43 4.12 4.65 0.38", "O 115 (InZn3) 3.95 -1.81 2.33 2.20 -2.42 1.00"]}, "run_times": ["r²SCAN ground state, with core levels and field gradients, in VASP, 2 runs (168 to 169 atoms): 896 to 1,297 s each on 16 vCPUs (AMD EPYC).", "LAK ground state, with core levels and field gradients, in VASP (169 atoms): 812 s on 16 vCPUs (AMD EPYC).", "HSE06 ground state, with core levels and field gradients, in VASP (169 atoms): 2,466 s on 16 vCPUs (Intel Xeon)."]}